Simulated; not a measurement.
{"material": "Au(111) on CaWO₄(112) (scheelite structure)", "family": "metal films on oxides and halides", "design": {"metal": "Au(111)", "substrate": "CaWO4(112)"}, "interface": "Au(111) on CaWO₄(112) (scheelite structure)", "metal_structure": "fcc", "model": "A clean film on a clean face, at 0 K. It is strained to a common cell with at least six of its atoms to a layer, and never to a smaller one or a multiple of that, even where the two lattices match, so it usually meets the face at many different sites. The work of adhesion is the work to part them, or twice the metal's surface energy if that is less. The contact angle follows from it by the Young–Dupré equation.", "method": "r²SCAN+rVV10 with PAW at 450 eV, in the DFT code. The learned potential PET-MAD searched for the face's reconstruction and the film's placing, and DFT relaxed the lowest that it found, with the ceramic's lower half held and the film's outer layers rigid. There is no dipole correction. Each material's crystal and surface energy, and an insulator's band edges, were calculated once beforehand, and aren't among this design's timed runs.", "check_against_measurements": {"summary": "The work of adhesion was compared with published wetting, mostly read at second hand (Harding 1970, Ogino 1973, Li 1992, Gladkikh 2015, and others). Nearly all is of liquid drops, whose works were divided by 0.78, the median ratio of the liquids' measured tensions to the calculated surface energies. On 46 pairs, changes were 0.73 J/m² off, against 0.84 for predicting none, but changes of substrate alone were no better than predicting none, and Fe, Co and Ni on silica came out about 1 J/m² too low. So the least change is supported only for a change of metal. A single contact angle, fitted to all pairs, does better, at 0.60. Pairs that reacted in the laboratory were left out, though some are allowed here, such as Ti on MgO. The angle was not scored, and the height and the barrier are unchecked. Three pairs that were found later, on Y₂O₃ and BaTiO₃, were missed by 0.4 to 0.6 J/m², and leave those figures nearly as they are. Only 16 of the listed crystals were compared, so the rest are unchecked, as are films of Sb, Bi and compounds.", "properties": {"work of adhesion": {"bar": "missed, with an error in a change of 0.73 J/m² where at most 0.45 was allowed, and 73% of signs right where 80% were needed", "least_change_taken_as_resolved": "0.8 J/m²"}}, "failed": {"a work of adhesion's change between two substrates": "an error in a change of 0.68 J/m², against a bar of 0.45 and 0.60 for predicting no change"}}, "warnings": ["There is no Hubbard U, and no spin unless the metal is a magnet, so electrons that pass to the oxide's cations are poorly described."], "work_of_adhesion_J_per_m2": 0.49, "work_to_part_J_per_m2": 0.49, "work_to_part_before_sides_relax_J_per_m2": 0.55, "work_to_part_by_PET_MAD_J_per_m2": 0.08, "given_back_as_sides_relax_J_per_m2": {"film": 0.02, "ceramic": 0.04}, "contact_angle_degrees": 127, "metal_surface_energy_J_per_m2": 1.22, "ceramic_surface_energy_mean_of_both_faces_J_per_m2": 0.85, "first_layer_above_highest_ceramic_atom_angstrom": 1.98, "first_layer_to_nearest_ceramic_atom": {"Au–O": {"least_angstrom": 2.25, "mean_angstrom": 3.13, "film_atoms": 14, "film_atoms_near_the_least": 2, "near_means_within_angstrom": 0.35}, "Au–Ca": {"least_angstrom": 3.55, "mean_angstrom": 4.22, "film_atoms": 14, "film_atoms_near_the_least": 7, "near_means_within_angstrom": 0.35}, "Au–W": {"least_angstrom": 3.76, "mean_angstrom": 4.27, "film_atoms": 14, "film_atoms_near_the_least": 7, "near_means_within_angstrom": 0.35}}, "in_the_top_angstrom_of_a_cell_of_the_bare_face": "2 O", "area_angstrom2": 99.3, "film_principal_strains": [0.0133, -0.0383], "angle_as_laid_between_film_shortest_in_plane_bond_and_face_shortest_repeat_degrees": 10.4, "k_mesh": [4, 2, 1], "electron_barrier_with_HSE06_edges_eV": 2.12, "ceramic_HSE06_gap_on_its_mesh_eV": 5.69, "barrier_range_over_the_middle_atoms_eV": 0.49, "barrier_definition": "The bulk's HSE06 conduction edge, lined up on the electrostatic potential at the slab's middle atoms, less the slab's r²SCAN+rVV10 Fermi level. The range is the span of those atoms' line-ups. That span is between single sites of a thin, relaxed slab, and isn't the mean's error. In 173 test designs the innermost atoms alone moved the mean by at most about 0.25 eV.", "bulk_HSE06_and_r2SCAN_edges_seconds_on_16_CPUs": 57, "crystals": ["CaWO₄ is indexed in I41/a, with a = 5.217 Å, c = 11.261 Å, as DFT relaxed it. It started from the Crystallography Open Database's entry 9009627, which PET-MAD relaxed first."], "structure_relaxed_by_PET_MAD": {"cell_angstrom": [[-7.377, 0.0, 0.0], [0.0, -13.463, 0.0], [0.0, 0.0, 29.993]], "elements": ["O", "O", "O", "O", "O", "O", "O", "O", "Ca", "Ca", "W", "W", "Ca", "Ca", "W", "W", "O", "O", "O", "O", "O", "O", "O", "O", "O", "O", "O", "O", "O", "O", "O", "O", "Ca", "Ca", "Ca", "Ca", "W", "W", "W", "W", "O", "O", "O", "O", "O", "O", "O", "O", "O", "O", "O", "O", "O", "O", "O", "O", "Ca", "Ca", "Ca", "Ca", "W", "W", "W", "W", "O", "O", "O", "O", "O", "O", "O", "O", "Au", "Au", "Au", "Au", "Au", "Au", "Au", "Au", "Au", "Au", "Au", "Au", "Au", "Au", "Au", "Au", "Au", "Au", "Au", "Au", "Au", "Au", "Au", "Au", "Au", "Au", "Au", "Au", "Au", "Au", "Au", "Au", "Au", "Au", "Au", "Au", "Au", "Au", "Au", "Au", "Au", "Au", "Au", "Au", "Au", "Au", "Au", "Au", "Au", "Au", "Au", "Au", "Au", "Au", "Au", "Au"], "positions_angstrom": [[-1.74, -0.855, 5.5], [-1.74, -7.587, 5.5], [-1.425, -4.587, 6.403], [-1.425, -11.318, 6.403], [-7.004, -2.366, 6.609], [-7.004, -9.097, 6.609], [-5.85, -4.973, 6.784], [-5.85, -11.704, 6.784], [-3.603, -4.145, 7.294], [-3.603, -10.877, 7.294], [-7.329, -4.004, 7.193], [-7.329, -10.735, 7.193], [-5.668, -0.562, 7.32], [-5.668, -7.294, 7.32], [-1.892, -0.667, 7.193], [-1.892, -7.398, 7.193], [-3.421, -6.436, 7.413], [-3.421, -13.168, 7.413], [-2.31, -2.28, 7.883], [-2.31, -9.012, 7.883], [-0.388, -13.437, 7.971], [-0.388, -6.705, 7.971], [-5.164, -2.688, 8.538], [-5.164, -9.42, 8.538], [-0.259, -4.003, 8.974], [-0.259, -10.734, 8.974], [-5.17, -6.694, 9.501], [-5.17, -13.426, 9.501], [-3.374, -4.445, 9.596], [-3.374, -11.176, 9.596], [-2.223, -0.321, 10.017], [-2.223, -7.052, 10.017], [-1.844, -2.698, 10.288], [-1.844, -9.43, 10.288], [0.0, -6.064, 10.288], [0.0, -12.795, 10.288], [-5.533, -2.698, 10.288], [-5.533, -9.43, 10.288], [-3.689, -6.064, 10.288], [-3.689, -12.795, 10.288], [-6.978, -1.693, 10.597], [-6.98, -8.427, 10.612], [-5.861, -4.288, 11.032], [-5.86, -11.021, 11.031], [-4.065, -2.079, 11.101], [-4.071, -8.813, 11.111], [-1.561, -4.738, 11.624], [-1.554, -11.468, 11.631], [-4.057, -6.073, 12.035], [-4.059, -12.804, 12.035], [-1.445, -2.015, 12.587], [-1.454, -8.745, 12.586], [-6.893, -6.461, 12.699], [-6.901, -13.193, 12.724], [-5.812, -2.296, 13.252], [-5.806, -9.039, 13.248], [-5.592, -4.598, 13.386], [-5.59, -11.339, 13.397], [-3.568, -1.437, 13.292], [-3.565, -8.173, 13.347], [-1.891, -4.725, 13.395], [-1.884, -11.468, 13.402], [-7.337, -1.34, 13.375], [-7.327, -8.074, 13.342], [-3.367, -3.745, 13.759], [-3.361, -10.492, 13.768], [-2.232, -6.354, 13.985], [-2.223, -13.104, 13.974], [-0.418, -4.138, 14.197], [-0.418, -10.878, 14.216], [-0.216, -1.156, 15.084], [-0.208, -7.872, 15.046], [-7.257, -7.979, 17.303], [-11.989, -7.011, 17.068], [-9.385, -6.027, 17.186], [-7.8, -10.866, 17.174], [-5.159, -9.917, 17.085], [-9.936, -8.938, 17.152], [-8.35, -13.72, 17.254], [-5.669, -12.763, 17.125], [-10.437, -11.805, 17.118], [-8.866, -16.642, 17.216], [-6.19, -15.694, 17.245], [-10.973, -14.71, 17.092], [-6.725, -18.543, 17.148], [-11.49, -17.598, 17.064], [-8.869, -7.62, 19.668], [-6.218, -6.661, 19.646], [-10.974, -5.695, 19.652], [-9.388, -10.503, 19.647], [-6.744, -9.548, 19.648], [-11.498, -8.579, 19.648], [-9.912, -13.387, 19.644], [-7.268, -12.424, 19.656], [-12.014, -11.462, 19.66], [-10.449, -16.273, 19.652], [-7.802, -15.319, 19.677], [-5.161, -14.341, 19.657], [-8.33, -18.205, 19.665], [-5.689, -17.247, 19.669], [-10.424, -7.275, 22.126], [-7.789, -6.314, 22.126], [-5.154, -5.352, 22.126], [-10.951, -10.16, 22.126], [-8.316, -9.198, 22.126], [-5.681, -8.237, 22.126], [-11.478, -13.045, 22.126], [-8.843, -12.083, 22.126], [-6.208, -11.122, 22.126], [-12.005, -15.93, 22.126], [-9.37, -14.968, 22.126], [-6.735, -14.006, 22.126], [-9.897, -17.853, 22.126], [-7.262, -16.891, 22.126], [-7.262, -7.916, 24.493], [-12.005, -6.955, 24.493], [-9.37, -5.993, 24.493], [-7.789, -10.801, 24.493], [-5.154, -9.839, 24.493], [-9.897, -8.878, 24.493], [-8.316, -13.686, 24.493], [-5.681, -12.724, 24.493], [-10.424, -11.763, 24.493], [-8.843, -16.571, 24.493], [-6.208, -15.609, 24.493], [-10.951, -14.648, 24.493], [-6.735, -18.494, 24.493], [-11.478, -17.532, 24.493]]}, "structure_relaxed_by_DFT": {"cell_angstrom": [[-7.377, 0.0, 0.0], [0.0, -13.463, 0.0], [0.0, 0.0, 29.993]], "elements": ["O", "O", "O", "O", "O", "O", "O", "O", "Ca", "Ca", "W", "W", "Ca", "Ca", "W", "W", "O", "O", "O", "O", "O", "O", "O", "O", "O", "O", "O", "O", "O", "O", "O", "O", "Ca", "Ca", "Ca", "Ca", "W", "W", "W", "W", "O", "O", "O", "O", "O", "O", "O", "O", "O", "O", "O", "O", "O", "O", "O", "O", "Ca", "Ca", "Ca", "Ca", "W", "W", "W", "W", "O", "O", "O", "O", "O", "O", "O", "O", "Au", "Au", "Au", "Au", "Au", "Au", "Au", "Au", "Au", "Au", "Au", "Au", "Au", "Au", "Au", "Au", "Au", "Au", "Au", "Au", "Au", "Au", "Au", "Au", "Au", "Au", "Au", "Au", "Au", "Au", "Au", "Au", "Au", "Au", "Au", "Au", "Au", "Au", "Au", "Au", "Au", "Au", "Au", "Au", "Au", "Au", "Au", "Au", "Au", "Au", "Au", "Au", "Au", "Au", "Au", "Au"], "positions_angstrom": [[-1.74, -0.855, 5.5], [-1.74, -7.587, 5.5], [-1.425, -4.587, 6.403], [-1.425, -11.318, 6.403], [-7.004, -2.366, 6.609], [-7.004, -9.097, 6.609], [-5.85, -4.973, 6.784], [-5.85, -11.704, 6.784], [-3.603, -4.145, 7.294], [-3.603, -10.877, 7.294], [-7.329, -4.004, 7.193], [-7.329, -10.735, 7.193], [-5.668, -0.562, 7.32], [-5.668, -7.294, 7.32], [-1.892, -0.667, 7.193], [-1.892, -7.398, 7.193], [-3.421, -6.436, 7.413], [-3.421, -13.168, 7.413], [-2.31, -2.28, 7.883], [-2.31, -9.012, 7.883], [-0.388, -13.437, 7.971], [-0.388, -6.705, 7.971], [-5.164, -2.688, 8.538], [-5.164, -9.42, 8.538], [-0.259, -4.003, 8.974], [-0.259, -10.734, 8.974], [-5.17, -6.694, 9.501], [-5.17, -13.426, 9.501], [-3.374, -4.445, 9.596], [-3.374, -11.176, 9.596], [-2.223, -0.321, 10.017], [-2.223, -7.052, 10.017], [-1.844, -2.698, 10.288], [-1.844, -9.43, 10.288], [0.0, -6.064, 10.288], [0.0, -12.795, 10.288], [-5.533, -2.698, 10.288], [-5.533, -9.43, 10.288], [-3.689, -6.064, 10.288], [-3.689, -12.795, 10.288], [-6.989, -1.701, 10.604], [-6.99, -8.433, 10.615], [-5.838, -4.31, 10.999], [-5.836, -11.043, 10.996], [-4.064, -2.062, 11.085], [-4.061, -8.795, 11.079], [-1.578, -4.758, 11.579], [-1.565, -11.485, 11.582], [-4.044, -6.074, 12.042], [-4.042, -12.802, 12.042], [-1.485, -2.043, 12.549], [-1.487, -8.776, 12.536], [-6.906, -6.48, 12.643], [-6.911, -13.212, 12.666], [-5.817, -2.336, 13.147], [-5.803, -9.077, 13.132], [-5.591, -4.636, 13.352], [-5.583, -11.373, 13.354], [-3.578, -1.454, 13.344], [-3.572, -8.187, 13.332], [-1.894, -4.744, 13.354], [-1.883, -11.48, 13.356], [-7.342, -1.377, 13.29], [-7.33, -8.115, 13.252], [-3.372, -3.776, 13.74], [-3.361, -10.514, 13.737], [-2.191, -6.379, 13.956], [-2.172, -13.121, 13.942], [-0.423, -4.129, 14.136], [-0.414, -10.862, 14.15], [-0.173, -1.206, 14.999], [-0.179, -7.928, 14.95], [-7.17, -7.961, 17.168], [-11.913, -6.994, 16.868], [-9.307, -6.02, 17.007], [-7.721, -10.85, 16.992], [-5.078, -9.896, 16.925], [-9.862, -8.93, 16.994], [-8.275, -13.688, 17.087], [-5.581, -12.757, 16.927], [-10.364, -11.796, 16.932], [-8.798, -16.636, 17.038], [-6.099, -15.691, 17.045], [-10.892, -14.702, 16.89], [-6.645, -18.53, 16.981], [-11.41, -17.592, 16.876], [-8.85, -7.626, 19.439], [-6.181, -6.656, 19.433], [-10.944, -5.692, 19.412], [-9.36, -10.515, 19.41], [-6.714, -9.57, 19.432], [-11.478, -8.58, 19.415], [-9.89, -13.398, 19.416], [-7.233, -12.438, 19.419], [-11.983, -11.471, 19.426], [-10.42, -16.274, 19.41], [-7.769, -15.328, 19.426], [-5.138, -14.344, 19.415], [-8.3, -18.212, 19.425], [-5.658, -17.244, 19.434], [-10.488, -7.296, 21.818], [-7.853, -6.335, 21.818], [-5.218, -5.373, 21.818], [-11.014, -10.181, 21.818], [-8.38, -9.219, 21.818], [-5.745, -8.258, 21.818], [-11.541, -13.066, 21.818], [-8.907, -12.104, 21.818], [-6.272, -11.143, 21.818], [-12.068, -15.951, 21.818], [-9.434, -14.989, 21.818], [-6.799, -14.028, 21.818], [-9.961, -17.874, 21.818], [-7.326, -16.912, 21.818], [-7.326, -7.937, 24.185], [-12.068, -6.976, 24.185], [-9.434, -6.014, 24.185], [-7.853, -10.822, 24.185], [-5.218, -9.86, 24.185], [-9.961, -8.899, 24.185], [-8.38, -13.707, 24.185], [-5.745, -12.745, 24.185], [-10.488, -11.784, 24.185], [-8.907, -16.592, 24.185], [-6.272, -15.63, 24.185], [-11.014, -14.669, 24.185], [-6.799, -18.515, 24.185], [-11.542, -17.554, 24.185]]}, "run_times": ["search of a film's placings with PET-MAD (128 atoms): 93 s on 16 vCPUs (AMD EPYC).", "r²SCAN+rVV10 relaxation of a slab, 5 runs (56 to 128 atoms): 92 to 622 s each on 16 vCPUs (AMD EPYC).", "r²SCAN+rVV10 levels of a slab (128 atoms): 146 s on 16 vCPUs (Intel Xeon)."]}